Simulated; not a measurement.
{"formula": "ScGeNbO6", "space_group": "P4_2nm", "property": "band gap", "method": {"name": "HSE06, without phonons or spin–orbit coupling, but for the values that name the coupling", "program": "dft", "known_error": "In our tests on 25 oxides of early transition metals to which it gave 2 to 4 eV, HSE06 missed the measured gap, mostly an edge of absorption, by 0.4 eV on average, and was usually too wide."}, "structure": {"cell": {"a": 4.654, "c": 9.133}, "sites": [["Sc", "2a", 0, 0, 0], ["Ge", "2a", 0, 0, 0.3301], ["Nb", "2a", 0, 0, 0.6676], ["O", "4c", 0.1835, 0.1835, 0.4888], ["O", "4c", 0.1957, 0.1957, 0.1779], ["O", "4c", 0.2078, 0.2078, 0.8186]], "relaxed_in": "r²SCAN", "starting_structure": "a calculated one from the Alexandria database"}, "values": {"band_gap_eV": 3.65, "gap_type": "direct", "valence_top_at": "Γ", "conduction_bottom_at": "Γ", "least_direct_gap_eV": 3.65, "band_gap_with_spin_orbit_eV": 3.65}, "ground_state": {"method": "r²SCAN", "program": "dft", "energy_above_hull_meV_per_atom": 64, "band_gap_eV": 2.55, "magnetic_order": "none"}, "notes_on_the_results": {"notes": ["Spin–orbit coupling doesn't change the gap in r²SCAN on this structure, and so is taken not to change HSE06's."]}, "run_times": {"this_property": ["HSE06 single point with band energies (18 atoms, 75 k-points, bands at 3 k-points): 20 s on 16 vCPUs (AMD EPYC).", "r²SCAN+SOC single point with band energies (18 atoms, 75 k-points, with a search for the band edges over many further k-points): 34 s on 16 vCPUs (AMD EPYC).", "Together these used 14 vCPU-minutes.", "Of these, the runs added for a study of the band edges with spin–orbit coupling (methods run: r²SCAN+SOC) used 9.1 vCPU-minutes.", "A calculation may also rest on runs that weren't added for it."]}}